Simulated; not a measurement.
{"formula": "GdCrSO6", "space_group": "P-31c", "property": "magnetic ground state among collinear orders", "method": {"name": "r²SCAN+U (U = 1 eV on Cr)", "program": "dft", "known_error": "On oxides and halides with a U in our tests, it told rightly whether a magnet has a net moment or is an antiferromagnet in 158 of 184, missed measured ordered moments by 0.3 μB on average, and gave an order to 10 of 11 that really have none. Its competing phases and elements may have used any of our builds. Put on one zero, their energies agreed within 0.13 meV per atom in nine of ten, but about one magnetic run in fifty ended in another state."}, "notes": ["The moments are spins alone, and a site's is that within a sphere whose radius is about 0.4 of its atom's shortest bond.", "In our tests on oxides, the gap in r²SCAN with a U missed measured ones by 0.5 eV on average, and was about as often too wide as too narrow."], "caution": "Some of these results are doubtful; see the notes after them.", "structure": {"cell": {"a": 4.862, "c": 9.633}, "sites": [["Gd", "2b", 0, 0, 0], ["Cr", "2c", "1/3", "2/3", 0.25], ["S", "2d", "2/3", "1/3", 0.25], ["O", "12i", 0.0439, 0.394, 0.6497]], "relaxed_in": "r²SCAN+U (U = 1 eV on Cr)", "starting_structure": "a calculated one from the Open Quantum Materials Database"}, "values": {"magnetic_order": "antiferromagnetic", "kind_of_order_is_decided_in_this_method": true, "net_moment_μB_per_formula_unit": 0.0, "site_moments_μB": {"Gd": [6.87, -6.87], "Cr": [2.37, -2.37]}, "list_of_orders": [{"order": "the ground state's order (spins opposed in 2/3 of the Cr–Cr pairs at 4.86 Å, 2/3 at 5.57 Å and 2/3 of the Cr–Gd pairs at 3.70 Å)", "energy_meV_per_magnetic_atom": -5.2}, {"order": "spins opposed in 2/3 of the Cr–Cr pairs at 4.86 Å, 1/3 at 5.57 Å and half of the Cr–Gd pairs at 3.70 Å", "energy_meV_per_magnetic_atom": -4.4}, {"order": "Cr opposed to Gd (spins opposed in none of the Cr–Cr pairs at 4.86 Å, none at 5.57 Å and all of the Cr–Gd pairs at 3.70 Å)", "energy_meV_per_magnetic_atom": -4.4}, {"order": "parallel spins", "energy_meV_per_magnetic_atom": 0}]}, "ground_state": {"method": "r²SCAN+U", "program": "dft", "energy_above_hull_meV_per_atom": 315}, "notes_on_the_results": {"notes": ["By their coarse meshes of k-points, the list's energies can be several meV off.", "Cr spins are opposed in 2/3 of the Cr–Cr pairs at 4.86 Å and in 2/3 at 5.57 Å. Gd spins are parallel out to 4.82 Å, and opposed in 2/3 of the Gd–Gd pairs at 4.86 Å and in 2/3 at 6.84 Å. The spins form alternating (110) layers, 2.4 Å apart.", "This is the lowest state found from eight collinear starts. The list's distances and energies, per Gd or Cr atom, are from rougher runs with fewer k-points, on the structure relaxed from parallel spins. With the full k-points, and relaxed only where that promised a gain, this state lies 5.2 meV per Gd or Cr atom below parallel spins. Relaxing this order promised next to no gain, so its structure is the one to which the parallel start relaxed. The list leaves out further states, from −3.6 up."]}}